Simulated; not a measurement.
{"material": "amorphous Si₀.₆Sr₀.₄O₀.₉₇N₀.₄₂ on 4H-SiC", "family": "amorphous insulators on GaN and silicon carbide", "design": {"channel": "4H-SiC", "host": "Si", "guest": "Sr", "share": 0.4, "nitrogen": 0.3}, "what": "one periodic stack of amorphous Si₀.₆Sr₀.₄O₀.₉₇N₀.₄₂ and 4H-SiC(0001), with two interfaces", "formula": "Sr18C120H24N22O51Si147", "method": "Quenched from the melt with the learned potential PET-MAD, and partly relaxed in r²SCAN with the channel's inner planes held. The barriers use this stack's line-up, HSE06 edges for the channel, and dielectric-dependent PBE0 edges for the vibrating glass. The channel is two mirrored halves, whose backs are capped with hydrogen and face each other across a gap.", "check_against_measurements": {"summary": "Barriers for holes were compared with 18 photoemission values from three groups, mostly of simple oxides on GaN. A change of insulator within one group's values was 0.63 eV off, against 1.03 eV for predicting no change, but among the metal oxides alone it was hardly better than predicting no change. Barriers for electrons failed the same check (1.6 eV off, no better than no change), and oxynitrides, the interface's own dipole and the other properties are unchecked.", "properties": {"barrier for holes": {"bar": "missed, with an error in a change of 0.63 eV, where 0.5 was allowed and predicting no change gives 1.03", "least_change_taken_as_resolved": "0.65 eV"}}, "failed": {"barrier for electrons": "an error in a change of 1.63 eV, against a bar of 0.50 and 1.60 for predicting no change"}}, "known_limit": "Against 12 measured cases on GaN and SiC, ten of this method's conduction edges were within about 0.8 eV, as often high as low. MgO's was about 3 eV too low, and that of an oxide of Al and Ti 1.5 eV too high. So a change in the barrier for electrons between insulators was no better than predicting none.", "caveats": ["By our own rule, a cell is partly crystallised if its cations' strongest Bragg peak is over half a perfect crystal's. Glassy ones have 0.15 to 0.4 of it, and some lie between.", "The hybrid's gaps of these glasses can miss those of real films by about 2 eV either way. Silica's is 9.9 eV against a measured 8.9 (Afanas'ev and Stesmans, 2000), and MgO's barriers on GaN are 2.3 eV for holes and 0.1 for electrons, against a measured 1.2 and 2.8 (Supardan and colleagues, 2019)."], "against_photoemission": "This very pair wasn't compared. In the check's SiO₂ on 4H-SiC, the insulator's conduction edge over the channel's valence edge is 0.13 eV above one group's measured value, and the barrier for holes is 0.88 eV above one group's measured value. Nitrogen moves the valence edge, and this design may miss by another amount.", "quench_ps": 13.8, "partly_crystallised": false, "strongest_bragg_peak_of_the_cations": 0.202, "barriers_ev": {"electrons": 0.96, "holes": 1.736}, "r2scan_gap_at_one_k_point_ev": 2.156, "largest_force_left_ev_angstrom": 0.064, "structure_from_learned_potential": {"lattice_angstrom": [[9.228, 5.328, 0.0], [-9.228, 5.328, 0.0], [0.0, 0.0, 47.033]], "sites_fractional": [["Si", 0.002, 0.4989, 0.5829], ["Si", 0.1658, 0.8373, 0.5821], ["Si", 0.0, 0.0016, 0.5818], ["Si", 0.1686, 0.3377, 0.5813], ["Si", 0.3381, 0.675, 0.5869], ["Si", 0.3309, 0.1727, 0.5826], ["Si", 0.5048, 0.5006, 0.5826], ["Si", 0.6677, 0.8389, 0.585], ["Si", 0.5011, 0.0095, 0.5859], ["Si", 0.6724, 0.3344, 0.5823], ["Si", 0.8354, 0.6704, 0.5812], ["Si", 0.8368, 0.1667, 0.5809], ["C", 0.1681, 0.6688, 0.5711], ["C", 0.3323, 0.0044, 0.5704], ["C", 0.1653, 0.1692, 0.5687], ["C", 0.3382, 0.5056, 0.5708], ["C", 0.5006, 0.8395, 0.5714], ["C", 0.5031, 0.3336, 0.5693], ["C", 0.6672, 0.6695, 0.5701], ["C", 0.8338, 0.9995, 0.5683], ["C", 0.6692, 0.1683, 0.5693], ["C", 0.8366, 0.5027, 0.5698], ["C", 0.001, 0.8361, 0.5681], ["C", 0.0019, 0.3366, 0.5679], ["Si", 0.1673, 0.6669, 0.5299], ["Si", 0.3334, 0.0007, 0.5297], ["Si", 0.166, 0.1668, 0.5288], ["Si", 0.3347, 0.5019, 0.5298], ["Si", 0.5, 0.8347, 0.5306], ["Si", 0.5004, 0.333, 0.5291], ["Si", 0.6663, 0.6675, 0.5294], ["Si", 0.8329, 0.9994, 0.5289], ["Si", 0.6665, 0.1661, 0.5293], ["Si", 0.834, 0.5001, 0.5291], ["Si", 0.0002, 0.834, 0.5285], ["Si", 0.0001, 0.3339, 0.5285], ["C", 0.1667, 0.5, 0.5159], ["C", 0.3333, 0.8333, 0.5159], ["C", 0.1667, 1.0, 0.5159], ["C", 0.3333, 0.3333, 0.5159], ["C", 0.5, 0.6667, 0.5159], ["C", 0.5, 0.1667, 0.5159], ["C", 0.6667, 0.5, 0.5159], ["C", 0.8333, 0.8333, 0.5159], ["C", 0.6667, 1.0, 0.5159], ["C", 0.8333, 0.3333, 0.5159], ["C", 0.0, 0.6667, 0.5159], ["C", 0.0, 0.1667, 0.5159], ["Si", 0.1667, 0.5, 0.4756], ["Si", 0.3333, 0.8333, 0.4756], ["Si", 0.1667, 1.0, 0.4756], ["Si", 0.3333, 0.3333, 0.4756], ["Si", 0.5, 0.6667, 0.4756], ["Si", 0.5, 0.1667, 0.4756], ["Si", 0.6667, 0.5, 0.4756], ["Si", 0.8333, 0.8333, 0.4756], ["Si", 0.6667, 1.0, 0.4756], ["Si", 0.8333, 0.3333, 0.4756], ["Si", 0.0, 0.6667, 0.4756], ["Si", 0.0, 0.1667, 0.4756], ["C", 0.1667, 0.6667, 0.4622], ["C", 0.3333, 0.0, 0.4622], ["C", 0.1667, 0.1667, 0.4622], ["C", 0.3333, 0.5, 0.4622], ["C", 0.5, 0.8333, 0.4622], ["C", 0.5, 0.3333, 0.4622], ["C", 0.6667, 0.6667, 0.4622], ["C", 0.8333, 0.0, 0.4622], ["C", 0.6667, 0.1667, 0.4622], ["C", 0.8333, 0.5, 0.4622], ["C", 0.0, 0.8333, 0.4622], ["C", 0.0, 0.3333, 0.4622], ["Si", 0.1667, 0.6667, 0.422], ["Si", 0.3333, 0.0, 0.422], ["Si", 0.1667, 0.1667, 0.422], ["Si", 0.3333, 0.5, 0.422], ["Si", 0.5, 0.8333, 0.422], ["Si", 0.5, 0.3333, 0.422], ["Si", 0.6667, 0.6667, 0.422], ["Si", 0.8333, 0.0, 0.422], ["Si", 0.6667, 0.1667, 0.422], ["Si", 0.8333, 0.5, 0.422], ["Si", 0.0, 0.8333, 0.422], ["Si", 0.0, 0.3333, 0.422], ["C", 1.0, 0.5, 0.4088], ["C", 0.1667, 0.8333, 0.4088], ["C", 0.0, 0.0, 0.4088], ["C", 0.1667, 0.3333, 0.4088], ["C", 0.3333, 0.6667, 0.4088], ["C", 0.3333, 0.1667, 0.4088], ["C", 0.5, 0.5, 0.4088], ["C", 0.6667, 0.8333, 0.4088], ["C", 0.5, 1.0, 0.4088], ["C", 0.6667, 0.3333, 0.4088], ["C", 0.8333, 0.6667, 0.4088], ["C", 0.8333, 0.1667, 0.4088], ["Si", 1.0, 0.5, 0.3685], ["Si", 0.1667, 0.8333, 0.3685], ["Si", 0.0, 0.0, 0.3685], ["Si", 0.1667, 0.3333, 0.3685], ["Si", 0.3333, 0.6667, 0.3685], ["Si", 0.3333, 0.1667, 0.3685], ["Si", 0.5, 0.5, 0.3685], ["Si", 0.6667, 0.8333, 0.3685], ["Si", 0.5, 1.0, 0.3685], ["Si", 0.6667, 0.3333, 0.3685], ["Si", 0.8333, 0.6667, 0.3685], ["Si", 0.8333, 0.1667, 0.3685], ["C", 0.1667, 0.6667, 0.3551], ["C", 0.3333, 0.0, 0.3551], ["C", 0.1667, 0.1667, 0.3551], ["C", 0.3333, 0.5, 0.3551], ["C", 0.5, 0.8333, 0.3551], ["C", 0.5, 0.3333, 0.3551], ["C", 0.6667, 0.6667, 0.3551], ["C", 0.8333, 0.0, 0.3551], ["C", 0.6667, 0.1667, 0.3551], ["C", 0.8333, 0.5, 0.3551], ["C", 0.0, 0.8333, 0.3551], ["C", 0.0, 0.3333, 0.3551], ["H", 0.1667, 0.6667, 0.3324], ["H", 0.3333, 0.0, 0.3324], ["H", 0.1667, 0.1667, 0.3324], ["H", 0.3333, 0.5, 0.3324], ["H", 0.5, 0.8333, 0.3324], ["H", 0.5, 0.3333, 0.3324], ["H", 0.6667, 0.6667, 0.3324], ["H", 0.8333, 0.0, 0.3324], ["H", 0.6667, 0.1667, 0.3324], ["H", 0.8333, 0.5, 0.3324], ["H", 0.0, 0.8333, 0.3324], ["H", 0.0, 0.3333, 0.3324], ["Si", 0.0033, 0.5058, 0.0012], ["Si", 0.1669, 0.8329, 0.0017], ["Si", 0.9968, 0.9996, 0.0012], ["Si", 0.1618, 0.3317, 0.9982], ["Si", 0.3311, 0.6659, 0.9994], ["Si", 0.3275, 0.1612, 0.001], ["Si", 0.4946, 0.5004, 0.0016], ["Si", 0.6626, 0.8351, 0.0015], ["Si", 0.4967, 0.002, 0.9976], ["Si", 0.6646, 0.3389, 0.9989], ["Si", 0.8308, 0.6705, 0.0002], ["Si", 0.8331, 0.1749, 0.0005], ["C", 0.166, 0.6674, 0.0149], ["C", 0.3326, 1.0, 0.0145], ["C", 0.1635, 0.1664, 0.013], ["C", 0.3288, 0.4979, 0.0132], ["C", 0.4981, 0.8358, 0.0128], ["C", 0.4965, 0.3322, 0.0129], ["C", 0.6642, 0.6681, 0.0143], ["C", 0.8315, 0.0042, 0.0132], ["C", 0.664, 0.1704, 0.012], ["C", 0.8327, 0.5032, 0.0124], ["C", 0.9977, 0.8337, 0.0136], ["C", 0.9996, 0.3374, 0.0138], ["Si", 0.1668, 0.6666, 0.0541], ["Si", 0.3337, 0.9999, 0.0538], ["Si", 0.1661, 0.1668, 0.0535], ["Si", 0.3321, 0.4995, 0.0533], ["Si", 0.4993, 0.8339, 0.0532], ["Si", 0.4994, 0.3326, 0.0535], ["Si", 0.6662, 0.667, 0.054], ["Si", 0.8331, 0.0011, 0.0537], ["Si", 0.6657, 0.1673, 0.0529], ["Si", 0.8333, 0.5005, 0.0534], ["Si", 0.9995, 0.8332, 0.0538], ["Si", 0.0005, 0.3344, 0.0537], ["C", 0.1667, 0.5, 0.0668], ["C", 0.3333, 0.8333, 0.0668], ["C", 0.1667, 1.0, 0.0668], ["C", 0.3333, 0.3333, 0.0668], ["C", 0.5, 0.6667, 0.0668], ["C", 0.5, 0.1667, 0.0668], ["C", 0.6667, 0.5, 0.0668], ["C", 0.8333, 0.8333, 0.0668], ["C", 0.6667, 1.0, 0.0668], ["C", 0.8333, 0.3333, 0.0668], ["C", 0.0, 0.6667, 0.0668], ["C", 0.0, 0.1667, 0.0668], ["Si", 0.1667, 0.5, 0.1071], ["Si", 0.3333, 0.8333, 0.1071], ["Si", 0.1667, 1.0, 0.1071], ["Si", 0.3333, 0.3333, 0.1071], ["Si", 0.5, 0.6667, 0.1071], ["Si", 0.5, 0.1667, 0.1071], ["Si", 0.6667, 0.5, 0.1071], ["Si", 0.8333, 0.8333, 0.1071], ["Si", 0.6667, 1.0, 0.1071], ["Si", 0.8333, 0.3333, 0.1071], ["Si", 0.0, 0.6667, 0.1071], ["Si", 0.0, 0.1667, 0.1071], ["C", 0.1667, 0.6667, 0.1205], ["C", 0.3333, 0.0, 0.1205], ["C", 0.1667, 0.1667, 0.1205], ["C", 0.3333, 0.5, 0.1205], ["C", 0.5, 0.8333, 0.1205], ["C", 0.5, 0.3333, 0.1205], ["C", 0.6667, 0.6667, 0.1205], ["C", 0.8333, 0.0, 0.1205], ["C", 0.6667, 0.1667, 0.1205], ["C", 0.8333, 0.5, 0.1205], ["C", 0.0, 0.8333, 0.1205], ["C", 0.0, 0.3333, 0.1205], ["Si", 0.1667, 0.6667, 0.1606], ["Si", 0.3333, 0.0, 0.1606], ["Si", 0.1667, 0.1667, 0.1606], ["Si", 0.3333, 0.5, 0.1606], ["Si", 0.5, 0.8333, 0.1606], ["Si", 0.5, 0.3333, 0.1606], ["Si", 0.6667, 0.6667, 0.1606], ["Si", 0.8333, 0.0, 0.1606], ["Si", 0.6667, 0.1667, 0.1606], ["Si", 0.8333, 0.5, 0.1606], ["Si", 0.0, 0.8333, 0.1606], ["Si", 0.0, 0.3333, 0.1606], ["C", 1.0, 0.5, 0.1739], ["C", 0.1667, 0.8333, 0.1739], ["C", 0.0, 0.0, 0.1739], ["C", 0.1667, 0.3333, 0.1739], ["C", 0.3333, 0.6667, 0.1739], ["C", 0.3333, 0.1667, 0.1739], ["C", 0.5, 0.5, 0.1739], ["C", 0.6667, 0.8333, 0.1739], ["C", 0.5, 1.0, 0.1739], ["C", 0.6667, 0.3333, 0.1739], ["C", 0.8333, 0.6667, 0.1739], ["C", 0.8333, 0.1667, 0.1739], ["Si", 1.0, 0.5, 0.2141], ["Si", 0.1667, 0.8333, 0.2141], ["Si", 0.0, 0.0, 0.2141], ["Si", 0.1667, 0.3333, 0.2141], ["Si", 0.3333, 0.6667, 0.2141], ["Si", 0.3333, 0.1667, 0.2141], ["Si", 0.5, 0.5, 0.2141], ["Si", 0.6667, 0.8333, 0.2141], ["Si", 0.5, 1.0, 0.2141], ["Si", 0.6667, 0.3333, 0.2141], ["Si", 0.8333, 0.6667, 0.2141], ["Si", 0.8333, 0.1667, 0.2141], ["C", 0.1667, 0.6667, 0.2275], ["C", 0.3333, 0.0, 0.2275], ["C", 0.1667, 0.1667, 0.2275], ["C", 0.3333, 0.5, 0.2275], ["C", 0.5, 0.8333, 0.2275], ["C", 0.5, 0.3333, 0.2275], ["C", 0.6667, 0.6667, 0.2275], ["C", 0.8333, 0.0, 0.2275], ["C", 0.6667, 0.1667, 0.2275], ["C", 0.8333, 0.5, 0.2275], ["C", 0.0, 0.8333, 0.2275], ["C", 0.0, 0.3333, 0.2275], ["H", 0.1667, 0.6667, 0.2503], ["H", 0.3333, 0.0, 0.2503], ["H", 0.1667, 0.1667, 0.2503], ["H", 0.3333, 0.5, 0.2503], ["H", 0.5, 0.8333, 0.2503], ["H", 0.5, 0.3333, 0.2503], ["H", 0.6667, 0.6667, 0.2503], ["H", 0.8333, 0.0, 0.2503], ["H", 0.6667, 0.1667, 0.2503], ["H", 0.8333, 0.5, 0.2503], ["H", 0.0, 0.8333, 0.2503], ["H", 0.0, 0.3333, 0.2503], ["O", 0.3181, 0.2029, 0.6168], ["N", 0.4993, 0.0411, 0.6211], ["Sr", 0.8984, 0.5323, 0.9161], ["Si", 0.4715, 0.7931, 0.762], ["O", 0.3037, 0.0474, 0.7359], ["Si", 0.9956, 0.7877, 0.8581], ["O", 0.2674, 0.591, 0.6873], ["N", 0.807, 0.6741, 0.9624], ["Si", 0.3235, 0.9921, 0.9513], ["O", 0.8432, 0.0269, 0.6649], ["O", 0.6702, 0.377, 0.9634], ["O", 0.8947, 0.6104, 0.8661], ["Si", 0.821, 0.8386, 0.9524], ["O", 0.8426, 0.2053, 0.9656], ["Si", 0.4079, 0.3406, 0.6378], ["O", 0.0222, 0.5185, 0.9646], ["Si", 0.3823, 0.9652, 0.72], ["N", 0.2892, 0.0031, 0.9169], ["Si", 0.2622, 0.8556, 0.8983], ["O", 0.6698, 0.172, 0.665], ["Si", 0.705, 0.2096, 0.6992], ["O", 0.5595, 0.9262, 0.7868], ["O", 0.7657, 0.0317, 0.8806], ["O", 0.6868, 0.3372, 0.6175], ["O", 0.9763, 0.7846, 0.6633], ["N", 0.4858, 0.0118, 0.9616], ["O", 0.2468, 0.0427, 0.8083], ["Si", 0.6552, 0.7146, 0.7196], ["N", 0.5591, 0.6839, 0.6891], ["O", 0.5147, 0.4833, 0.6178], ["N", 0.7446, 0.3011, 0.869], ["N", 0.1794, 0.6882, 0.9153], ["Sr", 0.5326, 0.8825, 0.6572], ["O", 0.0672, 0.4971, 0.7889], ["Sr", 0.3213, 0.2374, 0.7033], ["Si", 0.5717, 0.5477, 0.8882], ["Si", 0.999, 0.3222, 0.9482], ["O", 0.7072, 0.4078, 0.7579], ["N", 0.3187, 0.6601, 0.9641], ["O", 0.7213, 0.8497, 0.819], ["Si", 0.8419, 0.0039, 0.6305], ["O", 0.9716, 0.9719, 0.9658], ["Sr", 0.8297, 0.3223, 0.7897], ["N", 0.8456, 0.194, 0.7109], ["O", 0.1583, 0.3431, 0.6162], ["O", 0.2588, 0.6379, 0.8345], ["Si", 0.2117, 0.6288, 0.8012], ["Si", 0.9451, 0.1708, 0.6852], ["O", 0.3073, 0.1304, 0.9662], ["Si", 0.7056, 0.9799, 0.806], ["Sr", 0.7029, 0.5803, 0.66], ["Sr", 0.7722, 0.6519, 0.7857], ["O", 0.5031, 0.2779, 0.6554], ["N", 0.3591, 0.4084, 0.6644], ["Si", 0.7768, 0.4897, 0.7281], ["Si", 0.7993, 0.8926, 0.8851], ["O", 0.003, 0.8033, 0.8231], ["N", 0.9603, 0.3317, 0.9153], ["Si", 0.6471, 0.5133, 0.9509], ["Sr", 0.1646, 0.6877, 0.6549], ["O", 0.5516, 0.1045, 0.7154], ["Si", 0.9925, 0.8336, 0.6307], ["Sr", 0.4694, 0.7373, 0.9225], ["O", 0.0664, 0.1424, 0.6999], ["Sr", 0.663, 0.1553, 0.9217], ["Sr", 0.163, 0.556, 0.734], ["Si", 0.7491, 0.4489, 0.8526], ["N", 0.6868, 0.8575, 0.6208], ["O", 0.4184, 0.8832, 0.8859], ["Sr", 0.3919, 0.9347, 0.8365], ["N", 0.5665, 0.7035, 0.7516], ["O", 0.8525, 0.0963, 0.7904], ["O", 0.5058, 0.5027, 0.9666], ["N", 0.3246, 0.392, 0.7451], ["Sr", 0.4254, 0.2484, 0.7719], ["O", 0.3367, 0.6879, 0.6211], ["Si", 0.128, 0.8827, 0.7965], ["O", 0.7627, 0.46, 0.819], ["O", 0.8136, 0.8545, 0.7217], ["Sr", 0.141, 0.4731, 0.8767], ["O", 0.5021, 0.4944, 0.7927], ["O", 0.6482, 0.7335, 0.8812], ["O", 0.0134, 0.3157, 0.6638], ["O", 0.9494, 0.5993, 0.7294], ["O", 0.6125, 0.481, 0.8603], ["O", 0.8242, 0.8934, 0.9202], ["O", 0.6915, 0.5775, 0.7195], ["O", 0.0243, 0.8827, 0.7719], ["Sr", 0.0127, 0.0642, 0.8255], ["O", 0.2954, 0.9, 0.6902], ["Si", 0.7972, 0.1787, 0.8583], ["Si", 0.0087, 0.3244, 0.6297], ["N", 0.3821, 0.8327, 0.7391], ["O", 0.1395, 0.8389, 0.6173], ["O", 0.9621, 0.2455, 0.8478], ["O", 0.0013, 0.4703, 0.6187], ["N", 0.1363, 0.3118, 0.9626], ["Si", 0.5843, 0.1968, 0.6383], ["Si", 0.4252, 0.5333, 0.7659], ["Si", 0.3919, 0.5556, 0.6811], ["O", 0.7328, 0.3768, 0.7014], ["O", 0.1618, 0.8367, 0.8687], ["O", 0.2091, 0.7856, 0.7964], ["N", 0.6438, 0.5169, 0.9163], ["N", 0.9881, 0.9838, 0.6194], ["N", 0.3548, 0.64, 0.7821], ["Si", 0.1847, 0.6803, 0.9513], ["O", 0.8545, 0.6833, 0.6163], ["N", 0.9466, 0.9061, 0.8702], ["Sr", 0.0467, 0.8565, 0.7136], ["O", 0.6775, 0.8375, 0.9659], ["Sr", 0.9418, 0.0748, 0.7449], ["Sr", 0.1484, 0.1344, 0.9266], ["Sr", 0.4895, 0.6273, 0.8325], ["N", 0.1779, 0.8287, 0.9655], ["N", 0.866, 0.1678, 0.6171], ["O", 0.6804, 0.0784, 0.8314], ["O", 0.404, 0.5109, 0.8865]]}, "structure_after_r2scan": {"lattice_angstrom": [[9.228, 5.328, 0.0], [-9.228, 5.328, 0.0], [0.0, 0.0, 47.033]], "sites_fractional": [["Si", 0.0016, 0.4967, 0.5824], ["Si", 0.1653, 0.8337, 0.5819], ["Si", 1.0, 0.9979, 0.5818], ["Si", 0.1687, 0.3353, 0.5812], ["Si", 0.338, 0.6719, 0.5861], ["Si", 0.3305, 0.1692, 0.5819], ["Si", 0.5045, 0.4971, 0.5826], ["Si", 0.6675, 0.8365, 0.5846], ["Si", 0.5003, 0.0044, 0.5852], ["Si", 0.6713, 0.3302, 0.5822], ["Si", 0.8347, 0.6672, 0.581], ["Si", 0.837, 0.1641, 0.5806], ["C", 0.1678, 0.6663, 0.5708], ["C", 0.3318, 0.0011, 0.5702], ["C", 0.1649, 0.1667, 0.5687], ["C", 0.3383, 0.5027, 0.5707], ["C", 0.5004, 0.8361, 0.5708], ["C", 0.5031, 0.331, 0.5691], ["C", 0.6668, 0.6666, 0.5702], ["C", 0.8343, 0.9974, 0.5681], ["C", 0.669, 0.1654, 0.569], ["C", 0.8354, 0.4996, 0.5698], ["C", 0.0006, 0.8328, 0.568], ["C", 0.002, 0.3345, 0.5678], ["Si", 0.1672, 0.6665, 0.5298], ["Si", 0.3331, 0.0, 0.5296], ["Si", 0.1657, 0.1662, 0.5288], ["Si", 0.3348, 0.5013, 0.5298], ["Si", 0.5001, 0.834, 0.5303], ["Si", 0.5005, 0.3325, 0.5291], ["Si", 0.6661, 0.6669, 0.5295], ["Si", 0.8331, 0.9991, 0.5288], ["Si", 0.6666, 0.1657, 0.5292], ["Si", 0.8338, 0.4996, 0.5292], ["Si", 0.0, 0.8336, 0.5285], ["Si", 0.0002, 0.3336, 0.5284], ["C", 0.1667, 0.5, 0.5159], ["C", 0.3333, 0.8333, 0.5159], ["C", 0.1667, 1.0, 0.5159], ["C", 0.3333, 0.3333, 0.5159], ["C", 0.5, 0.6667, 0.5159], ["C", 0.5, 0.1667, 0.5159], ["C", 0.6667, 0.5, 0.5159], ["C", 0.8333, 0.8333, 0.5159], ["C", 0.6667, 1.0, 0.5159], ["C", 0.8333, 0.3333, 0.5159], ["C", 0.0, 0.6667, 0.5159], ["C", 0.0, 0.1667, 0.5159], ["Si", 0.1667, 0.5, 0.4756], ["Si", 0.3333, 0.8333, 0.4756], ["Si", 0.1667, 1.0, 0.4756], ["Si", 0.3333, 0.3333, 0.4756], ["Si", 0.5, 0.6667, 0.4756], ["Si", 0.5, 0.1667, 0.4756], ["Si", 0.6667, 0.5, 0.4756], ["Si", 0.8333, 0.8333, 0.4756], ["Si", 0.6667, 1.0, 0.4756], ["Si", 0.8333, 0.3333, 0.4756], ["Si", 0.0, 0.6667, 0.4756], ["Si", 0.0, 0.1667, 0.4756], ["C", 0.1667, 0.6667, 0.4622], ["C", 0.3333, 0.0, 0.4622], ["C", 0.1667, 0.1667, 0.4622], ["C", 0.3333, 0.5, 0.4622], ["C", 0.5, 0.8333, 0.4622], ["C", 0.5, 0.3333, 0.4622], ["C", 0.6667, 0.6667, 0.4622], ["C", 0.8333, 0.0, 0.4622], ["C", 0.6667, 0.1667, 0.4622], ["C", 0.8333, 0.5, 0.4622], ["C", 0.0, 0.8333, 0.4622], ["C", 0.0, 0.3333, 0.4622], ["Si", 0.1667, 0.6667, 0.422], ["Si", 0.3333, 0.0, 0.422], ["Si", 0.1667, 0.1667, 0.422], ["Si", 0.3333, 0.5, 0.422], ["Si", 0.5, 0.8333, 0.422], ["Si", 0.5, 0.3333, 0.422], ["Si", 0.6667, 0.6667, 0.422], ["Si", 0.8333, 0.0, 0.422], ["Si", 0.6667, 0.1667, 0.422], ["Si", 0.8333, 0.5, 0.422], ["Si", 0.0, 0.8333, 0.422], ["Si", 0.0, 0.3333, 0.422], ["C", 1.0, 0.5, 0.4088], ["C", 0.1667, 0.8333, 0.4088], ["C", 0.0, 0.0, 0.4088], ["C", 0.1667, 0.3333, 0.4088], ["C", 0.3333, 0.6667, 0.4088], ["C", 0.3333, 0.1667, 0.4088], ["C", 0.5, 0.5, 0.4088], ["C", 0.6667, 0.8333, 0.4088], ["C", 0.5, 1.0, 0.4088], ["C", 0.6667, 0.3333, 0.4088], ["C", 0.8333, 0.6667, 0.4088], ["C", 0.8333, 0.1667, 0.4088], ["Si", 1.0, 0.5, 0.3685], ["Si", 0.1667, 0.8333, 0.3685], ["Si", 0.0, 0.0, 0.3685], ["Si", 0.1667, 0.3333, 0.3685], ["Si", 0.3333, 0.6667, 0.3685], ["Si", 0.3333, 0.1667, 0.3685], ["Si", 0.5, 0.5, 0.3685], ["Si", 0.6667, 0.8333, 0.3685], ["Si", 0.5, 1.0, 0.3685], ["Si", 0.6667, 0.3333, 0.3685], ["Si", 0.8333, 0.6667, 0.3685], ["Si", 0.8333, 0.1667, 0.3685], ["C", 0.1667, 0.6667, 0.3551], ["C", 0.3333, 0.0, 0.3551], ["C", 0.1667, 0.1667, 0.3551], ["C", 0.3333, 0.5, 0.3551], ["C", 0.5, 0.8333, 0.3551], ["C", 0.5, 0.3333, 0.3551], ["C", 0.6667, 0.6667, 0.3551], ["C", 0.8333, 0.0, 0.3551], ["C", 0.6667, 0.1667, 0.3551], ["C", 0.8333, 0.5, 0.3551], ["C", 0.0, 0.8333, 0.3551], ["C", 0.0, 0.3333, 0.3551], ["H", 0.1667, 0.6667, 0.3324], ["H", 0.3333, 0.0, 0.3324], ["H", 0.1667, 0.1667, 0.3324], ["H", 0.3333, 0.5, 0.3324], ["H", 0.5, 0.8333, 0.3324], ["H", 0.5, 0.3333, 0.3324], ["H", 0.6667, 0.6667, 0.3324], ["H", 0.8333, 0.0, 0.3324], ["H", 0.6667, 0.1667, 0.3324], ["H", 0.8333, 0.5, 0.3324], ["H", 0.0, 0.8333, 0.3324], ["H", 0.0, 0.3333, 0.3324], ["Si", 0.0037, 0.5043, 0.001], ["Si", 0.1677, 0.8312, 0.0014], ["Si", 0.9969, 0.9972, 0.0007], ["Si", 0.1628, 0.3291, 0.9981], ["Si", 0.3324, 0.6642, 0.9995], ["Si", 0.3284, 0.1591, 0.0004], ["Si", 0.4956, 0.4986, 0.0012], ["Si", 0.6634, 0.833, 0.001], ["Si", 0.4983, 0.0009, 0.9976], ["Si", 0.6656, 0.3364, 0.9994], ["Si", 0.8308, 0.6669, 0.0003], ["Si", 0.8332, 0.1714, 0.0005], ["C", 0.1667, 0.6659, 0.0148], ["C", 0.3333, 0.9986, 0.0144], ["C", 0.1642, 0.1639, 0.0127], ["C", 0.3299, 0.4961, 0.013], ["C", 0.4993, 0.8344, 0.0126], ["C", 0.4966, 0.3304, 0.0127], ["C", 0.6643, 0.6661, 0.0141], ["C", 0.832, 0.0019, 0.013], ["C", 0.6653, 0.1687, 0.0121], ["C", 0.8334, 0.5011, 0.0127], ["C", 0.9983, 0.8319, 0.0133], ["C", 0.0002, 0.3355, 0.0134], ["Si", 0.1669, 0.6664, 0.054], ["Si", 0.3337, 0.9996, 0.0537], ["Si", 0.1662, 0.1661, 0.0533], ["Si", 0.3323, 0.499, 0.0532], ["Si", 0.4996, 0.8337, 0.0531], ["Si", 0.499, 0.332, 0.0533], ["Si", 0.666, 0.6666, 0.0539], ["Si", 0.8331, 0.0006, 0.0536], ["Si", 0.6659, 0.167, 0.053], ["Si", 0.8336, 0.5003, 0.0534], ["Si", 0.9997, 0.8328, 0.0537], ["Si", 0.0006, 0.3342, 0.0535], ["C", 0.1667, 0.5, 0.0668], ["C", 0.3333, 0.8333, 0.0668], ["C", 0.1667, 1.0, 0.0668], ["C", 0.3333, 0.3333, 0.0668], ["C", 0.5, 0.6667, 0.0668], ["C", 0.5, 0.1667, 0.0668], ["C", 0.6667, 0.5, 0.0668], ["C", 0.8333, 0.8333, 0.0668], ["C", 0.6667, 1.0, 0.0668], ["C", 0.8333, 0.3333, 0.0668], ["C", 0.0, 0.6667, 0.0668], ["C", 0.0, 0.1667, 0.0668], ["Si", 0.1667, 0.5, 0.1071], ["Si", 0.3333, 0.8333, 0.1071], ["Si", 0.1667, 1.0, 0.1071], ["Si", 0.3333, 0.3333, 0.1071], ["Si", 0.5, 0.6667, 0.1071], ["Si", 0.5, 0.1667, 0.1071], ["Si", 0.6667, 0.5, 0.1071], ["Si", 0.8333, 0.8333, 0.1071], ["Si", 0.6667, 1.0, 0.1071], ["Si", 0.8333, 0.3333, 0.1071], ["Si", 0.0, 0.6667, 0.1071], ["Si", 0.0, 0.1667, 0.1071], ["C", 0.1667, 0.6667, 0.1205], ["C", 0.3333, 0.0, 0.1205], ["C", 0.1667, 0.1667, 0.1205], ["C", 0.3333, 0.5, 0.1205], ["C", 0.5, 0.8333, 0.1205], ["C", 0.5, 0.3333, 0.1205], ["C", 0.6667, 0.6667, 0.1205], ["C", 0.8333, 0.0, 0.1205], ["C", 0.6667, 0.1667, 0.1205], ["C", 0.8333, 0.5, 0.1205], ["C", 0.0, 0.8333, 0.1205], ["C", 0.0, 0.3333, 0.1205], ["Si", 0.1667, 0.6667, 0.1606], ["Si", 0.3333, 0.0, 0.1606], ["Si", 0.1667, 0.1667, 0.1606], ["Si", 0.3333, 0.5, 0.1606], ["Si", 0.5, 0.8333, 0.1606], ["Si", 0.5, 0.3333, 0.1606], ["Si", 0.6667, 0.6667, 0.1606], ["Si", 0.8333, 0.0, 0.1606], ["Si", 0.6667, 0.1667, 0.1606], ["Si", 0.8333, 0.5, 0.1606], ["Si", 0.0, 0.8333, 0.1606], ["Si", 0.0, 0.3333, 0.1606], ["C", 1.0, 0.5, 0.1739], ["C", 0.1667, 0.8333, 0.1739], ["C", 0.0, 0.0, 0.1739], ["C", 0.1667, 0.3333, 0.1739], ["C", 0.3333, 0.6667, 0.1739], ["C", 0.3333, 0.1667, 0.1739], ["C", 0.5, 0.5, 0.1739], ["C", 0.6667, 0.8333, 0.1739], ["C", 0.5, 1.0, 0.1739], ["C", 0.6667, 0.3333, 0.1739], ["C", 0.8333, 0.6667, 0.1739], ["C", 0.8333, 0.1667, 0.1739], ["Si", 1.0, 0.5, 0.2141], ["Si", 0.1667, 0.8333, 0.2141], ["Si", 0.0, 0.0, 0.2141], ["Si", 0.1667, 0.3333, 0.2141], ["Si", 0.3333, 0.6667, 0.2141], ["Si", 0.3333, 0.1667, 0.2141], ["Si", 0.5, 0.5, 0.2141], ["Si", 0.6667, 0.8333, 0.2141], ["Si", 0.5, 1.0, 0.2141], ["Si", 0.6667, 0.3333, 0.2141], ["Si", 0.8333, 0.6667, 0.2141], ["Si", 0.8333, 0.1667, 0.2141], ["C", 0.1667, 0.6667, 0.2275], ["C", 0.3333, 0.0, 0.2275], ["C", 0.1667, 0.1667, 0.2275], ["C", 0.3333, 0.5, 0.2275], ["C", 0.5, 0.8333, 0.2275], ["C", 0.5, 0.3333, 0.2275], ["C", 0.6667, 0.6667, 0.2275], ["C", 0.8333, 0.0, 0.2275], ["C", 0.6667, 0.1667, 0.2275], ["C", 0.8333, 0.5, 0.2275], ["C", 0.0, 0.8333, 0.2275], ["C", 0.0, 0.3333, 0.2275], ["H", 0.1667, 0.6667, 0.2503], ["H", 0.3333, 0.0, 0.2503], ["H", 0.1667, 0.1667, 0.2503], ["H", 0.3333, 0.5, 0.2503], ["H", 0.5, 0.8333, 0.2503], ["H", 0.5, 0.3333, 0.2503], ["H", 0.6667, 0.6667, 0.2503], ["H", 0.8333, 0.0, 0.2503], ["H", 0.6667, 0.1667, 0.2503], ["H", 0.8333, 0.5, 0.2503], ["H", 0.0, 0.8333, 0.2503], ["H", 0.0, 0.3333, 0.2503], ["O", 0.3173, 0.1958, 0.6162], ["N", 0.4989, 0.029, 0.6205], ["Sr", 0.8978, 0.5118, 0.9177], ["Si", 0.483, 0.7747, 0.7599], ["O", 0.2945, 0.0181, 0.736], ["Si", 0.0015, 0.7589, 0.8576], ["O", 0.3, 0.5986, 0.6855], ["N", 0.8075, 0.6676, 0.9623], ["Si", 0.3271, 0.9874, 0.9509], ["O", 0.8454, 0.0261, 0.6646], ["O", 0.6722, 0.3724, 0.964], ["O", 0.9055, 0.5805, 0.8657], ["Si", 0.8221, 0.8305, 0.9521], ["O", 0.842, 0.1943, 0.9652], ["Si", 0.409, 0.3308, 0.6374], ["O", 0.0232, 0.5225, 0.9648], ["Si", 0.3836, 0.9482, 0.7196], ["N", 0.2939, 0.992, 0.916], ["Si", 0.2668, 0.8407, 0.8985], ["O", 0.6645, 0.1569, 0.6651], ["Si", 0.6998, 0.199, 0.699], ["O", 0.5698, 0.906, 0.7849], ["O", 0.7699, 0.0036, 0.8788], ["O", 0.6859, 0.327, 0.6176], ["O", 0.979, 0.7732, 0.6632], ["N", 0.4895, 0.0119, 0.9616], ["O", 0.2489, 0.0131, 0.8068], ["Si", 0.6779, 0.7067, 0.719], ["N", 0.5833, 0.6565, 0.6881], ["O", 0.5155, 0.4758, 0.6178], ["N", 0.748, 0.2706, 0.8674], ["N", 0.1773, 0.6747, 0.9155], ["Sr", 0.5288, 0.8635, 0.6568], ["O", 0.078, 0.4709, 0.7863], ["Sr", 0.3159, 0.2059, 0.7002], ["Si", 0.575, 0.5229, 0.8872], ["Si", 0.9965, 0.2991, 0.9474], ["O", 0.7332, 0.3914, 0.7567], ["N", 0.3196, 0.6567, 0.9642], ["O", 0.7218, 0.8167, 0.8169], ["Si", 0.8424, 0.0006, 0.6303], ["O", 0.9715, 0.968, 0.965], ["Sr", 0.8402, 0.2968, 0.7899], ["N", 0.842, 0.1867, 0.7108], ["O", 0.1582, 0.3417, 0.6162], ["O", 0.2662, 0.6094, 0.8323], ["Si", 0.2217, 0.6035, 0.7988], ["Si", 0.9439, 0.1707, 0.6846], ["O", 0.3092, 0.1264, 0.9654], ["Si", 0.7125, 0.9517, 0.8046], ["Sr", 0.716, 0.549, 0.6592], ["Sr", 0.7793, 0.6261, 0.7852], ["O", 0.5006, 0.2625, 0.6546], ["N", 0.3552, 0.3893, 0.6645], ["Si", 0.8007, 0.4757, 0.7271], ["Si", 0.8005, 0.8639, 0.884], ["O", 0.0114, 0.7726, 0.8226], ["N", 0.9613, 0.3112, 0.9144], ["Si", 0.6495, 0.5061, 0.951], ["Sr", 0.1677, 0.6773, 0.6548], ["O", 0.5467, 0.1023, 0.7161], ["Si", 0.9925, 0.8269, 0.6309], ["Sr", 0.4561, 0.6938, 0.922], ["O", 0.0722, 0.1531, 0.6986], ["Sr", 0.6561, 0.1205, 0.9198], ["Sr", 0.1793, 0.5274, 0.7313], ["Si", 0.756, 0.4209, 0.8522], ["N", 0.6869, 0.8575, 0.6201], ["O", 0.4234, 0.8648, 0.8868], ["Sr", 0.3963, 0.907, 0.836], ["N", 0.5786, 0.6863, 0.7496], ["O", 0.8628, 0.068, 0.7899], ["O", 0.508, 0.5005, 0.9658], ["N", 0.3419, 0.3755, 0.7415], ["Sr", 0.4403, 0.2245, 0.7685], ["O", 0.3376, 0.6838, 0.6203], ["Si", 0.1331, 0.8512, 0.7954], ["O", 0.7697, 0.4338, 0.8185], ["O", 0.8264, 0.8584, 0.7197], ["Sr", 0.1285, 0.4518, 0.8738], ["O", 0.5103, 0.4698, 0.7902], ["O", 0.6479, 0.7066, 0.8796], ["O", 0.0094, 0.3181, 0.6636], ["O", 0.9744, 0.5666, 0.7243], ["O", 0.6209, 0.4548, 0.8601], ["O", 0.8216, 0.869, 0.9191], ["O", 0.7446, 0.5931, 0.7236], ["O", 0.0254, 0.8399, 0.7706], ["Sr", 0.0212, 0.0349, 0.8249], ["O", 0.3013, 0.8908, 0.6891], ["Si", 0.8006, 0.1487, 0.8571], ["Si", 0.008, 0.3223, 0.6293], ["N", 0.3978, 0.8183, 0.7366], ["O", 0.1385, 0.8314, 0.6172], ["O", 0.9669, 0.2181, 0.8467], ["O", 0.0008, 0.4681, 0.6183], ["N", 0.1394, 0.3051, 0.9623], ["Si", 0.5825, 0.1827, 0.6379], ["Si", 0.439, 0.5146, 0.7634], ["Si", 0.4101, 0.5412, 0.6813], ["O", 0.7279, 0.368, 0.6996], ["O", 0.1702, 0.8159, 0.8679], ["O", 0.2195, 0.7595, 0.7948], ["N", 0.645, 0.4989, 0.9163], ["N", 0.9867, 0.9764, 0.6194], ["N", 0.3645, 0.6184, 0.7792], ["Si", 0.1839, 0.6746, 0.9517], ["O", 0.854, 0.6785, 0.6162], ["N", 0.9452, 0.8725, 0.8688], ["Sr", 0.0423, 0.8217, 0.715], ["O", 0.6802, 0.8342, 0.9652], ["Sr", 0.9545, 0.0735, 0.7431], ["Sr", 0.1613, 0.1348, 0.9261], ["Sr", 0.4925, 0.5955, 0.8309], ["N", 0.1816, 0.8266, 0.9651], ["N", 0.8686, 0.165, 0.6167], ["O", 0.6864, 0.0498, 0.8299], ["O", 0.4054, 0.4796, 0.8844]]}, "definitions": "The barrier for holes is the channel's valence edge less the insulator's, and that for electrons is the insulator's conduction edge less the channel's. By our own rule, the glass's valence edge passes over one filled level for every 20 anions, which in oxides usually puts it 0.2 to 0.7 eV under the highest, and with nitrogen can put it further. Its conduction edge passes over up to as many empty levels that are spread over fewer than ten atoms.", "run_times": ["r²SCAN and HSE06 on the channel's crystal (8 atoms): 8 s on 16 vCPUs (Intel Xeon).", "melt, quench and vibrations of the glass with PET-MAD, 6 runs (115 atoms): 3,086 to 3,284 s each on 4 vCPUs (AMD EPYC).", "r²SCAN relaxation of the glass in the DFT code, 6 runs (115 atoms): 226 to 850 s each on 16 vCPUs (AMD EPYC, Intel Xeon).", "levels of the glass in the DFT code, once with HSE06 and twice with dielectric-dependent PBE0, 6 runs (115 atoms): 249 to 459 s each on 16 vCPUs (AMD EPYC, Intel Xeon).", "melt and quench of the insulator on the channel with PET-MAD, 10 runs (286 atoms): 946 to 1,832 s each on 16 vCPUs (AMD EPYC, Intel Xeon).", "r²SCAN relaxation of the stack in the DFT code, 10 runs (382 atoms): 162 to 600 s each on 16 vCPUs (AMD EPYC, Intel Xeon)."]}